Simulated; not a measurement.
{"material": "amorphous SiO₂/largely crystalline HfO₂ with an oxide layer of Sm", "family": "dipole layers between amorphous silica and largely crystalline hafnia", "design": {"dopant": "Sm", "codopant": null, "share": 50}, "added_cations_1e14_per_cm2": {"Sm": 7.26}, "method": "Learned potentials made this structure. NEP89 quenched the two films, and PET-MAD relaxed them, and then, with every mass set to 25 u, melted the middle of the stack at 5000 K, held it at 3200 K for 4.5 ps, cooled it to 1400 K in 9 ps and then to 100 K, and relaxed it. r²SCAN in our DFT code at 500 eV (PAW, Γ point, dipole correction) then relaxed it for up to 12 steps, towards 0.12 eV/Å. Atoms tagged 0 stayed where the potentials put them, and those tagged 2 moved as one body. The undoped stacks' and crystalline oxides' values were calculated beforehand in our DFT code, with the same PAW files. A threshold shift is the vacuum step of a blank, which is the same stack with a layer of HfO₂, less this stack's. The learned potential is poor for open 4f shells, so it melted Y in place of Sm, and only the DFT relaxation tells the two apart. There Sm is trivalent, with its 4f electrons held in the core, so their levels are left out of the gap.", "check_against_measurements": "This method missed its check: for six elements, differences between mean shifts were 0.32 V off, where 0.25 was allowed and predicting no change gives 0.44. That supports a large change's direction, and not its size. The other quantities are unchecked. No measured shift was compared for Sm.", "limits": "There is no silicon channel, gate metal or fixed charge, and the layer was put at the interface by hand. The potentials have no explicit long-range electrostatics. PET-MAD's energies favour large dipoles more than r²SCAN's do, so it probably exaggerates differences between layers. The slab's free faces can set its gap. The melt's height is fixed by an assumed volume for each oxide, which the added thickness mostly repeats.", "note": "This is one small glass. Its step scatters from glass to glass by 0.6 to 1.2 V, depending on the layer, so only the mean of many is a prediction. A state's shares are as our DFT code divides it among the atoms, and another division would give other shares.", "caution": "Some of these results are doubtful; see the notes after them.", "zero_of_the_shifts": "The blank only adds HfO₂ to HfO₂, which should shift nothing, yet its vacuum step lies 0.26 ± 0.05 V from that of the stack with no layer, for an unknown cause. So the zero of these shifts is unsure by about that much, and those from the blank were mostly more negative than the measured ones.", "threshold_shift_of_all_cells_V": {"mean": -0.612, "standard_error": 0.08, "cells": 127, "mean_from_the_stack_with_no_layer": -0.344}, "r2SCAN": {"vacuum_step_hafnia_less_silica_eV": -1.656, "slab_gap_eV": 4.149, "highest_filled_state_shares": {"O": 0.96, "Si": 0.0, "Hf": 0.03, "Sm": 0.01}, "lowest_empty_state_shares": {"O": 0.45, "Si": 0.0, "Hf": 0.51, "Sm": 0.04}, "threshold_shift_V": 0.565, "largest_force_left_eV_per_angstrom": 0.106, "dopants": {"Sm": {"effective_coordination_number": 5.27, "oxygen_bond_angstrom": 2.315, "share_of_its_oxygens_on_Si": 0.4, "share_of_its_oxygens_on_Hf": 0.66}}, "Si_O_Si_bridges": 42, "oxygens_on_one_Si": 12, "O_O_bonds": 0}, "structure_from_the_learned_potentials": {"cell_angstrom": [10.5, 10.5, 30.0], "elements": "O O O Si O O Si Si O O O O O O Si O O Si Si O O O Si O O Si Si Si Si O O O Si Si O O O O O O O O O Si O Si O O O O O O Si Si Si O Si O Si O Si O O Si O Si Si O O O O O O O Hf Hf O O O Hf O O O Hf O Hf Hf O O O O Hf O Hf O O Hf O Hf O Hf O O Hf O Hf O O O O O O Hf O O O O Hf Hf Hf O O O O O Hf O Hf O O O Hf Hf Hf O O Hf O Hf O O O O O O Sm O O O O O O O Sm Sm Sm Sm O Sm O Sm O O Sm", "tags": "01010100010011000111100111110000001010000111001100110011100000001111001121211112211112222111111121111222212212222111221122211112121121122122112111111111111111111111", "positions_angstrom": [[1.491, 1.993, 9.033], [2.124, 4.457, 10.184], [9.067, 2.102, 5.527], [3.819, 9.963, 11.303], [9.126, 8.83, 7.684], [0.729, 6.137, 11.762], [10.117, 4.784, 8.408], [3.852, 3.66, 6.696], [1.049, 8.034, 7.751], [4.318, 8.507, 10.733], [8.272, 7.332, 5.684], [5.706, 0.946, 8.254], [7.491, 2.043, 10.049], [0.295, 10.152, 9.206], [5.2, 6.271, 7.31], [8.322, 10.027, 5.489], [3.523, 3.583, 8.256], [1.268, 0.674, 9.968], [0.812, 4.66, 11.047], [0.845, 3.635, 12.284], [6.74, 8.593, 12.435], [2.605, 4.09, 5.783], [10.39, 8.672, 8.687], [9.055, 2.684, 12.165], [3.56, 5.622, 15.121], [7.638, 2.08, 11.688], [6.779, 9.89, 11.501], [4.927, 4.658, 15.15], [1.323, 4.971, 6.158], [8.034, 4.657, 5.88], [4.728, 7.453, 6.304], [4.507, 6.543, 8.758], [7.152, 0.854, 9.005], [3.943, 8.838, 6.6], [2.234, 7.387, 10.056], [4.949, 4.838, 6.606], [10.062, 4.636, 10.01], [9.481, 3.463, 7.704], [6.614, 1.457, 5.808], [8.233, 0.871, 7.786], [0.058, 4.29, 5.418], [7.198, 9.946, 9.898], [0.354, 1.592, 13.923], [3.665, 7.804, 9.399], [1.112, 4.947, 7.786], [1.286, 8.006, 6.139], [0.616, 1.116, 11.4], [3.561, 2.441, 10.709], [4.82, 10.1, 6.174], [6.773, 6.34, 7.571], [4.325, 3.324, 14.366], [10.175, 7.751, 9.991], [9.26, 3.594, 6.087], [5.319, 1.043, 6.663], [2.707, 3.074, 9.528], [2.671, 7.608, 16.774], [0.059, 2.214, 12.474], [9.29, 6.03, 7.769], [9.034, 8.709, 6.06], [0.013, 8.662, 5.41], [8.076, 6.075, 6.688], [2.578, 8.879, 5.75], [1.52, 6.485, 5.661], [8.101, 0.973, 6.163], [5.292, 0.208, 11.412], [3.214, 7.165, 15.28], [0.946, 7.614, 10.998], [0.844, 8.633, 12.217], [3.565, 8.89, 8.179], [4.25, 2.17, 6.267], [2.662, 10.392, 10.252], [7.696, 0.527, 12.226], [6.945, 5.387, 23.883], [2.391, 3.976, 20.707], [4.233, 5.624, 23.983], [4.292, 8.779, 20.332], [7.024, 5.483, 17.871], [3.296, 9.307, 21.941], [5.171, 7.035, 19.626], [4.35, 1.722, 24.022], [8.257, 0.273, 24.025], [3.161, 0.281, 15.791], [7.57, 4.16, 20.751], [9.414, 8.64, 20.166], [7.642, 9.201, 19.271], [7.015, 7.315, 23.197], [1.451, 3.58, 22.414], [5.312, 7.337, 24.416], [0.031, 3.505, 24.002], [8.31, 6.89, 19.565], [5.213, 1.48, 17.909], [3.795, 9.302, 16.917], [10.251, 3.585, 20.019], [8.862, 5.378, 16.842], [8.293, 1.323, 21.68], [5.033, 3.548, 20.071], [9.608, 9.095, 23.818], [5.371, 0.053, 20.164], [3.82, 5.303, 20.179], [10.41, 10.308, 20.37], [9.641, 1.628, 20.034], [8.074, 8.073, 24.59], [8.36, 6.197, 22.052], [9.223, 5.124, 23.577], [5.74, 1.971, 22.59], [1.23, 3.654, 18.498], [2.764, 2.131, 22.941], [4.943, 5.412, 22.168], [2.863, 2.45, 18.454], [2.379, 5.037, 23.42], [3.028, 0.014, 24.182], [8.532, 9.028, 22.108], [6.435, 3.893, 22.435], [0.1, 1.83, 18.277], [2.817, 6.948, 20.859], [2.641, 0.897, 20.739], [10.306, 6.784, 24.063], [4.223, 8.951, 23.652], [6.798, 7.395, 18.406], [6.785, 0.217, 18.278], [4.68, 3.672, 24.497], [5.541, 0.032, 24.143], [8.068, 3.312, 23.481], [3.057, 9.109, 18.823], [0.194, 7.14, 20.626], [9.261, 5.34, 20.392], [5.634, 9.058, 17.627], [9.434, 1.816, 23.36], [7.815, 1.705, 19.083], [0.255, 0.367, 23.97], [4.563, 8.126, 15.231], [4.087, 1.743, 19.816], [6.877, 0.132, 22.517], [9.336, 9.095, 16.446], [2.005, 7.707, 14.358], [2.926, 7.365, 23.878], [1.737, 0.235, 22.449], [9.701, 5.506, 15.11], [1.343, 6.842, 22.671], [5.848, 8.786, 22.249], [0.348, 1.873, 21.884], [0.092, 5.127, 22.052], [0.885, 8.811, 22.786], [10.206, 8.425, 18.147], [5.077, 3.994, 16.64], [6.783, 7.64, 14.436], [8.126, 0.137, 16.734], [6.429, 2.871, 12.326], [10.33, 5.428, 18.25], [7.821, 7.51, 16.59], [9.13, 8.316, 14.543], [2.642, 5.323, 18.553], [3.278, 10.448, 12.76], [10.068, 1.922, 16.188], [0.056, 6.891, 13.824], [1.467, 10.058, 13.946], [1.53, 7.228, 18.745], [8.479, 3.46, 16.849], [3.434, 2.417, 16.366], [6.14, 5.586, 14.625], [6.594, 3.457, 18.302], [0.302, 10.251, 15.829], [1.336, 3.27, 16.502], [4.505, 2.136, 12.533]]}, "structure_after_r2SCAN": {"cell_angstrom": [10.5, 10.5, 30.0], "elements": "O O O Si O O Si Si O O O O O O Si O O Si Si O O O Si O O Si Si Si Si O O O Si Si O O O O O O O O O Si O Si O O O O O O Si Si Si O Si O Si O Si O O Si O Si Si O O O O O O O Hf Hf O O O Hf O O O Hf O Hf Hf O O O O Hf O Hf O O Hf O Hf O Hf O O Hf O Hf O O O O O O Hf O O O O Hf Hf Hf O O O O O Hf O Hf O O O Hf Hf Hf O O Hf O Hf O O O O O O Sm O O O O O O O Sm Sm Sm Sm O Sm O Sm O O Sm", "tags": "01010100010011000111100111110000001010000111001100110011100000001111001121211112211112222111111121111222212212222111221122211112121121122122112111111111111111111111", "positions_angstrom": [[1.491, 1.993, 9.033], [2.146, 4.455, 10.175], [9.067, 2.102, 5.527], [3.845, 9.953, 11.28], [9.126, 8.83, 7.684], [0.753, 6.137, 11.728], [10.117, 4.784, 8.408], [3.852, 3.66, 6.696], [1.049, 8.034, 7.751], [4.328, 8.49, 10.721], [8.272, 7.332, 5.684], [5.706, 0.946, 8.254], [7.478, 2.055, 10.037], [0.299, 10.145, 9.232], [5.2, 6.271, 7.31], [8.322, 10.027, 5.489], [3.523, 3.583, 8.256], [1.286, 0.671, 9.975], [0.834, 4.668, 11.027], [0.86, 3.664, 12.284], [6.735, 8.605, 12.395], [2.605, 4.09, 5.783], [10.39, 8.672, 8.687], [9.085, 2.685, 12.111], [3.446, 5.654, 15.263], [7.652, 2.094, 11.669], [6.798, 9.896, 11.468], [4.808, 4.693, 15.219], [1.323, 4.971, 6.158], [8.034, 4.657, 5.88], [4.728, 7.453, 6.304], [4.507, 6.543, 8.758], [7.152, 0.854, 9.005], [3.943, 8.838, 6.6], [2.234, 7.381, 10.033], [4.949, 4.838, 6.606], [10.072, 4.623, 10.008], [9.481, 3.463, 7.704], [6.614, 1.457, 5.808], [8.233, 0.871, 7.786], [0.058, 4.29, 5.418], [7.247, 9.948, 9.878], [0.357, 1.67, 13.937], [3.666, 7.8, 9.392], [1.112, 4.947, 7.786], [1.286, 8.006, 6.139], [0.666, 1.121, 11.427], [3.571, 2.417, 10.671], [4.82, 10.1, 6.174], [6.773, 6.34, 7.571], [4.203, 3.418, 14.371], [10.17, 7.73, 9.972], [9.26, 3.594, 6.087], [5.319, 1.043, 6.663], [2.706, 3.066, 9.516], [2.554, 7.696, 16.823], [0.082, 2.24, 12.468], [9.29, 6.03, 7.769], [9.034, 8.709, 6.06], [0.013, 8.662, 5.41], [8.076, 6.075, 6.688], [2.578, 8.879, 5.75], [1.52, 6.485, 5.661], [8.101, 0.973, 6.163], [5.316, 0.203, 11.342], [3.093, 7.202, 15.349], [0.948, 7.61, 10.974], [0.837, 8.636, 12.175], [3.565, 8.89, 8.179], [4.25, 2.17, 6.267], [2.679, 10.386, 10.239], [7.698, 0.541, 12.208], [6.782, 5.384, 23.957], [2.178, 4.024, 20.767], [4.07, 5.621, 24.057], [4.187, 8.783, 20.447], [6.808, 5.52, 17.871], [3.134, 9.308, 22.015], [5.015, 7.029, 19.702], [4.187, 1.718, 24.096], [8.094, 0.269, 24.099], [3.051, 0.258, 15.763], [7.388, 4.176, 20.803], [9.222, 8.639, 20.236], [7.409, 9.166, 19.416], [6.852, 7.311, 23.27], [1.288, 3.577, 22.488], [5.149, 7.334, 24.49], [-0.132, 3.501, 24.076], [8.19, 6.857, 19.548], [5.015, 1.37, 17.971], [3.706, 9.359, 16.97], [10.071, 3.59, 20.097], [8.724, 5.462, 16.98], [8.134, 1.32, 21.749], [4.825, 3.5, 20.228], [9.445, 9.091, 23.892], [5.24, 0.054, 20.27], [3.665, 5.296, 20.269], [10.252, 10.287, 20.437], [9.519, 1.617, 20.099], [7.911, 8.069, 24.663], [8.197, 6.194, 22.126], [9.06, 5.12, 23.65], [5.577, 1.967, 22.663], [1.076, 3.698, 18.595], [2.601, 2.127, 23.015], [4.78, 5.408, 22.242], [2.714, 2.496, 18.527], [2.216, 5.033, 23.494], [2.865, 0.01, 24.256], [8.369, 9.024, 22.182], [6.272, 3.889, 22.508], [-0.009, 1.844, 18.358], [2.657, 6.943, 20.951], [2.46, 0.9, 20.808], [10.144, 6.78, 24.136], [4.06, 8.947, 23.726], [6.626, 7.386, 18.459], [6.636, 0.176, 18.355], [4.518, 3.668, 24.571], [5.378, 0.028, 24.216], [7.905, 3.308, 23.555], [3.026, 9.178, 18.891], [-0.005, 7.154, 20.746], [9.113, 5.348, 20.472], [5.563, 9.02, 17.584], [9.272, 1.812, 23.433], [7.71, 1.632, 19.133], [0.092, 0.363, 24.044], [4.42, 8.173, 15.251], [3.904, 1.706, 19.868], [6.714, 0.128, 22.591], [9.22, 9.116, 16.484], [1.88, 7.66, 14.399], [2.763, 7.361, 23.952], [1.574, 0.231, 22.523], [9.53, 5.476, 15.233], [1.18, 6.838, 22.745], [5.685, 8.782, 22.323], [0.187, 1.869, 21.957], [-0.077, 5.116, 22.129], [0.722, 8.807, 22.859], [10.022, 8.485, 18.227], [4.961, 3.97, 16.674], [6.668, 7.686, 14.475], [7.95, 0.098, 16.782], [6.476, 2.903, 12.343], [10.224, 5.462, 18.361], [7.761, 7.506, 16.671], [9.053, 8.346, 14.573], [2.553, 5.332, 18.611], [3.33, 10.398, 12.751], [9.89, 1.984, 16.212], [-0.087, 6.806, 13.823], [1.41, 10.048, 13.954], [1.41, 7.288, 18.844], [8.349, 3.536, 17.017], [3.231, 2.45, 16.368], [6.02, 5.597, 14.677], [6.44, 3.454, 18.424], [0.166, 10.287, 15.88], [1.15, 3.382, 16.591], [4.493, 2.147, 12.572]]}, "notes_on_the_results": {"known_limit": "Where our DFT code holds a lanthanide's 4f shell in the core, it uses pslibrary's PAW files with an added f projector. That projector was set by agreement with VASP, so a repeat in VASP isn't wholly independent. "}, "run_times": ["melt and quench of 2 cells with the learned potential PET-MAD, 64 runs (164 atoms): 2,172 to 5,386 s each on 4 vCPUs (AMD EPYC, Intel Xeon).", "r²SCAN relaxation in our DFT code, 128 runs (164 atoms): 154 to 1,190 s each on 16 vCPUs (AMD EPYC, Intel Xeon).", "HSE06 single point in our DFT code, 4 runs (164 atoms): 457 to 624 s each on 16 vCPUs (AMD EPYC)."]}